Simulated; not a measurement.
{"formula": "AgCuAl2Se4", "space_group": "I-42m", "property": "point defect", "of": {"defect": "Ag on Cu's site"}, "method": {"name": "HSE06 supercell at one k-point, with the atoms held where r²SCAN left them after a search in PBEsol, and corrected for its size", "program": "VASP 6.6.1, with our DFT code for the band gap and the permittivities, and pydefect 0.10.1 for the correction", "known_error": "This sort of defect wasn't checked systematically, but donors' levels deeper than 0.1 eV were 0.3 eV from measured ones on average, and anion vacancies' 0.5 eV."}, "notes": ["Charges from +2 to −2 were calculated, in a supercell of 48 atoms whose images lie 10.6 Å apart. There, at one mean-value k-point, away from Γ, VASP relaxed 14 defect structures with PBEsol, and then, with r²SCAN, the best at each charge that the defect held. A relaxation stops, often at its first step in the second functional, once it is predicted to gain under 4 meV more in the first or 8 meV in the second, and that gain is counted. One that runs out of steps may have up to 50 meV left. The size correction (after Kumagai and Oba) uses a static permittivity of 8.3 to 8.9 by axis.", "VASP then ran HSE06 on one of the defect's structures and on the perfect cell, with the atoms held. Those are the states that were stable in r²SCAN or might become so, with any other spin that lay lowest in PBEsol but that neither of the two could hold, and the hybrid hasn't tested any other charge. The valence-band top is the perfect cell's highest level, moved by r²SCAN's step from its k-point to the true top, and the gap of 1.7 eV is HSE06's by our DFT code.", "Where Ag has a partly filled d or f shell, its levels are less sure, since its structures and spins come from semilocal functionals, and a hybrid too can misplace such a shell.", "An electron that might trap itself beside it wasn't sought. Only the nearest neighbours are listed, so longer bonds may be left out.", "The remaining notes are on the crystal's structure and ground state.", "r²SCAN puts Cu's and Ag's filled d levels too high, so such a compound's gap is typically 0.6 to 1.1 eV too narrow, and can close."], "values": {"host_band_gap_eV": 1.75, "stable_charges": [0], "transition_levels": []}, "structure": {"cell": {"a": 5.595, "c": 11.775}, "sites": [["Ag", "2a", 0, 0, 0], ["Cu", "2b", 0, 0, 0.5], ["Al", "4d", 0, 0.5, 0.25], ["Se", "8i", 0.2346, 0.2346, 0.368]], "relaxed_in": "r²SCAN", "starting_structure": "a calculated one from the Alexandria database"}, "ground_state": {"method": "r²SCAN", "program": "our DFT code", "energy_above_hull_meV_per_atom": 34, "magnetic_order": "none"}, "notes_on_the_results": {"notes": ["The defect is neutral at every Fermi level, with no level found in the gap. No positive state was found to be stable in the gap. No negative state was found to be stable in the gap.", "Counting from the valence-band top, the study from r²SCAN's energies, in the same gap, has no level in the gap.", "At a charge of 0, it has 4 Se at 2.59 Å, where Cu had 4 Se at 2.42 Å."]}, "run_times": {"this_property": ["Our DFT code, r²SCAN single point (8 atoms, 75 k-points): 11 s on 4 vCPUs (Intel Xeon Platinum 8488C).", "Our DFT code, HSE06 single point (8 atoms, 75 k-points): 35 s on 16 vCPUs (Intel Xeon).", "Our DFT code, r²SCAN single point with band energies (8 atoms, 147 k-points, bands at 4 k-points): 12 s on 4 vCPUs (Intel Xeon).", "Our DFT code, r²SCAN DFPT Γ-point phonons, permittivity and Born charges with their ground state (8 atoms, 147 k-points, 8×8×8 k-mesh for the density and further k-points of its own for the field's response): 3.2 min on 4 vCPUs (Intel Xeon 6975P-C).", "pydefect, finite-size charge corrections, 11 runs: 2 to 3 s each on 4 vCPUs (Intel Xeon), summing to 28 s.", "Its runs, timed or not, include those on the perfect crystal, and the semilocal search for the defect's structures."]}}